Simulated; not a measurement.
{"series": "Adatoms on Ru(0001) with a quarter monolayer of O", "what_changes": "the adatom", "about": "These values are gathered from the members' own records, and the series may have further members that aren't given here. A pair of members is compared in the methods that have both. The methods disagree on it if two put it in opposite orders, each by more than any stated margin, and it's otherwise too close to tell if one is within that margin. Signs are counted likewise. A percentage is null where the mean size is within the margin. Agreement between methods doesn't show that they're right.", "quantities": [{"quantity": "barrier for hopping, in the easiest direction, in eV", "methods_and_checks": ["Plane-wave PAW in the DFT code. Sites and paths were searched on a learned potential that was corrected to each member's first method, and were converged in every semilocal one, while any hybrid's values are single points. A barrier for hopping is the highest saddle on the lowest route that was found from the adatom's lowest site to a copy of it, less that site's energy. On flat faces, mostly of metals, r²SCAN+rVV10's barriers have a median error of 26% against 87 measurements, which misses our mark of 20%. No strained, capped, alloyed or partly covered metal was among them."], "members": [{"member": "Co", "note": "Its own record lists a doubt.", "r²SCAN+rVV10": 0.138, "PBEsol": 0.389, "RPBE": 0.294}, {"member": "Cu", "note": "Its own record lists a doubt.", "r²SCAN+rVV10": 0.237, "PBEsol": 0.264, "RPBE": 0.291}, {"member": "Ru", "note": "Its own record lists a doubt, and the adatom is only metastable on the surface.", "r²SCAN+rVV10": 0.556, "PBEsol": 0.773, "RPBE": 0.862}], "agreement": {"margin": 0.02, "all methods": {"on_each_member's_sign": {"agree": 3, "disagree": 0}, "on_each_pair's_order": {"agree": 2, "disagree": 1}}, "PBEsol against r²SCAN+rVV10": {"on_each_member's_sign": {"agree": 3, "disagree": 0}, "on_each_pair's_order": {"agree": 2, "disagree": 1}, "mean_difference": 0.165, "mean_absolute_difference_as_percent_of_the_mean_size": 53.2, "mean_absolute_difference_in_changes_between_members_as_percent_of_their_mean_size": 53.6}, "RPBE against r²SCAN+rVV10": {"on_each_member's_sign": {"agree": 3, "disagree": 0}, "on_each_pair's_order": {"agree": 2, "disagree": 0, "too_close_to_tell": 1}, "mean_difference": 0.172, "mean_absolute_difference_as_percent_of_the_mean_size": 55.4, "mean_absolute_difference_in_changes_between_members_as_percent_of_their_mean_size": 60.3}}}, {"quantity": "adsorption energy, in eV", "methods_and_checks": ["Plane-wave PAW in the DFT code. Sites and paths were searched on a learned potential that was corrected to each member's first method, and were converged in every semilocal one, while any hybrid's values are single points. An adsorption energy is from the clean slab and the free atom, and is negative where the atom binds. Against 26 measured adsorption energies of metal atoms, nearly all on metals, r²SCAN+rVV10's median error is 26% (0.53 eV; always guessing the measured median gives 15%), and it binds too strongly in 21. That misses our mark of 10%."], "members": [{"member": "Co", "note": "Its own record lists a doubt.", "r²SCAN+rVV10": -3.422, "PBEsol": -4.196, "RPBE": -2.907}, {"member": "Cu", "note": "Its own record lists a doubt.", "r²SCAN+rVV10": -3.163, "PBEsol": -3.151, "RPBE": -2.348}, {"member": "Mo", "note": "Its own record lists a doubt, and the adatom is only metastable on the surface.", "r²SCAN+rVV10": -5.187, "PBEsol": -6.201, "RPBE": -5.444}, {"member": "Ru", "note": "Its own record lists a doubt, and the adatom is only metastable on the surface.", "r²SCAN+rVV10": -4.401, "PBEsol": -5.487, "RPBE": -4.148}, {"member": "W", "note": "Its own record lists a doubt, and the adatom is only metastable on the surface. A rearranged structure has an adsorption energy of -8.04 eV in r²SCAN+rVV10.", "r²SCAN+rVV10": -7.59, "PBEsol": -8.24, "RPBE": -7.521}], "agreement": {"margin": 0.02, "all methods": {"on_each_member's_sign": {"agree": 5, "disagree": 0}, "on_each_pair's_order": {"agree": 10, "disagree": 0}}, "PBEsol against r²SCAN+rVV10": {"on_each_member's_sign": {"agree": 5, "disagree": 0}, "on_each_pair's_order": {"agree": 10, "disagree": 0}, "mean_difference": -0.702, "mean_absolute_difference_as_percent_of_the_mean_size": 14.9, "mean_absolute_difference_in_changes_between_members_as_percent_of_their_mean_size": 24.1}, "RPBE against r²SCAN+rVV10": {"on_each_member's_sign": {"agree": 5, "disagree": 0}, "on_each_pair's_order": {"agree": 10, "disagree": 0}, "mean_difference": 0.279, "mean_absolute_difference_as_percent_of_the_mean_size": 8.0, "mean_absolute_difference_in_changes_between_members_as_percent_of_their_mean_size": 24.4}}}]}